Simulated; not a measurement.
{"formula": "Ag2CuAsS4", "space_group": "I-4", "property": "point defect", "of": {"defect": "S vacancy"}, "method": {"name": "DD-RSH-CAM supercell at one k-point, with the atoms held where r²SCAN left them after a search in PBEsol, and corrected for its size", "program": "VASP 6.6.1, with our DFT code for the band gap and the permittivities, and pydefect 0.10.1 for the correction", "known_error": "Seven anion vacancies' levels were 0.2 eV from measured ones on average."}, "notes": ["The remaining notes are on the crystal's structure and ground state.", "r²SCAN puts Cu's and Ag's filled d levels too high, so such a compound's gap is typically 0.6 to 1.1 eV too narrow, and can close."], "caution": "Some of these results are doubtful; see the notes after them.", "structure": {"cell": {"a": 5.696, "c": 10.343}, "sites": [["Ag", "2a", 0, 0, 0], ["Ag", "2c", 0, 0.5, 0.25], ["Cu", "2b", 0, 0, 0.5], ["As", "2d", 0, 0.5, 0.75], ["S", "8g", 0.2045, 0.7426, 0.6251]], "relaxed_in": "r²SCAN", "starting_structure": "a calculated one from the Alexandria database"}, "values": {"host_band_gap_eV": 1.62, "stable_charges": [0], "further_charges_may_be_stable": true, "transition_levels": []}, "ground_state": {"method": "r²SCAN", "program": "our DFT code", "energy_above_hull_meV_per_atom": 13, "magnetic_order": "none"}, "notes_on_the_results": {"notes": ["Charges from +2 to 0 were calculated, in a supercell of 48 atoms whose images lie 10.4 Å apart. There, at one mean-value k-point, away from Γ, VASP relaxed six defect structures with PBEsol, and then, with r²SCAN, the best at each charge that the defect held. A relaxation stops, often at its first step in the second functional, once it is predicted to gain under 4 meV more in the first or 8 meV in the second, and that gain is counted. One that runs out of steps may have up to 50 meV left. The size correction (after Kumagai and Oba) uses a static permittivity taken as 12.3 to 12.5 by axis. In our DFT code's perturbation theory with r²SCAN a polar vibration is too near zero in frequency to fix the permittivity, and that vibration is taken as real and very soft.", "VASP then ran DD-RSH-CAM on one of the defect's structures and on the perfect cell, with the atoms held. Those are the states that were stable in r²SCAN or might become so, and the hybrid hasn't tested any other charge. The valence-band top is the perfect cell's highest level, moved by r²SCAN's step from its k-point to the true top, and the gap of 1.6 eV is DD-RSH-CAM's by our DFT code. DD-RSH-CAM's share of exact exchange falls from 100% at short range to 10% at long range, which is the inverse of the crystal's electronic permittivity, and is half way between at 0.4 Å. In our tests DD-RSH-CAM gives Cu₂O its measured gap, but makes those of CuCl, CuBr and CuI 0.5 to 0.8 eV too wide.", "The defect is neutral at every Fermi level, with no level found in the gap. No positive state was found to be stable in the gap. No negative state was found to be stable in the gap.", "Counting from the valence-band top, the study from r²SCAN's energies, in HSE06's gap of 1.3 eV, has no level in the gap.", "At a charge of 0, its nearest As (at first 2.22 Å away) moves about 0.2 Å inwards, its nearest Cu (at first 2.28 Å away) moves about 0.75 Å outwards, and its 2 nearest Ag (at first 2.53 to 2.58 Å away) move about 0.65 Å outwards.", "No run was made at a negative charge, since the search stops where PBEsol shows no level of the defect's own for more electrons, so such a state isn't ruled out."]}, "run_times": {"this_property": ["Our DFT code, r²SCAN DFPT permittivity and Born charges with their ground state (8 atoms, 245 k-points, 9×9×9 k-mesh for the density and further k-points of its own for the field's response): 4.8 min on 4 vCPUs (Intel Xeon 6975P-C).", "Our DFT code, RPA@r²SCAN dielectric matrix at one q-point with its ground state (8 atoms, 4 k-points, 700 empty bands, 150 eV screening cutoff): 13 s on 16 vCPUs (AMD EPYC).", "Our DFT code, DD-RSH-CAM single point (8 atoms, 5×5×5 k-mesh): 84 s on 16 vCPUs (AMD EPYC).", "Our DFT code, DD-RSH-CAM's screened stand-in single point with band energies (8 atoms, 5×5×5 k-mesh, bands at 3 k-points): 1.8 min on 16 vCPUs (AMD EPYC).", "Our DFT code, r²SCAN single point (8 atoms, 4×4×4 k-mesh): 7 s on 4 vCPUs (AMD EPYC).", "Our DFT code, HSE06 single point with band energies (8 atoms, 5×5×5 k-mesh, bands at 3 k-points): 78 s on 16 vCPUs (AMD EPYC).", "Our DFT code, r²SCAN single point with band energies (8 atoms, 5×5×5 k-mesh, bands at 4 k-points): 7 s on 4 vCPUs (AMD EPYC).", "Our DFT code, r²SCAN DFPT Γ-point phonons, permittivity and Born charges with their ground state (8 atoms, 245 k-points, 9×9×9 k-mesh for the density and further k-points of its own for the field's response): 98 s on 16 vCPUs (AMD EPYC).", "pydefect, finite-size charge corrections, 3 runs: 2 s each on 4 vCPUs (AMD EPYC), summing to 6 s.", "Its runs, timed or not, include those on the perfect crystal, and the semilocal search for the defect's structures."]}}